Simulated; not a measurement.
{"property": "migration barrier of a dopant or an impurity", "host": "Ge", "host_structure": "diamond-cubic", "guest": "Mn", "defect": "interstitial Mn", "charge": 2, "unpaired_electrons": 5, "choice_of_charge": "A rough first look in r²SCAN tried the charges +2, +1 and 0, and set aside 0, for which it had no lowest form that held its carriers. This one was taken as the lowest of the rest over part of the gap. It needn't be the stable one at a given Fermi level.", "definition": "The highest point of the lowest path that was found on which the guest can travel without end in at least one direction, counted from the defect's lowest form (a form is a relaxed local minimum), at a fixed charge and spin. As for diffusion in equilibrium, the path needn't pass through that form, though a guest that starts there has to get out of it first. The guest may take a host atom's site while that atom stays beside it (within 3.3 Å for the lowest form, unless the path has a lower one, and about 4.7 Å on the way, or 0.3 Å more in the larger cell). It leaves out the energy to form the defect, and any trapping at others.", "method": "Plane-wave PAW DFT in our DFT code, on the host's r²SCAN lattice, with the supercell fixed and all atoms free. Forms were relaxed from many starts and joined by climbing-image elastic bands, in r²SCAN at 420 eV, in 64 sites with 2×2×2 k-points. The search then went on from its low forms and hops in 216 sites with one mean-value k-point. In all it took 34 relaxations and 9 bands in r²SCAN. r²SCAN's barrier is from single points on the deciding structures, at 520 eV with 2×2×2 k-points. HSE06's adds to each of those the change from r²SCAN to HSE06 in the 64-site cell, where both relaxed the forms and the bands. HSE06 had no search of its own. The number of unpaired electrons was held, and a path on which it changes could be lower. A charged cell has a uniform background, and no correction, which would nearly cancel in a barrier. There is no zero-point, thermal, spin–orbit or added dispersion term.", "known_errors": "Against measured barriers of interstitials, r²SCAN missed 13 in covalent semiconductors, mostly silicon, by 0.11 eV on average (at worst 0.75 too low); 5 of H, Li and He in TiO₂, SnO₂ and In₂O₃ by 0.42 eV on average (at worst 1.15 too low); and 10 loosely measured ones, most in nitrides, by 0.43 eV on average (at worst 1.15 too low). HSE06 did about as well. None was of a halogen or in HfO₂, ZrO₂ or Al₂O₃, and a measured barrier can include trapping or be along a harder direction. The search can miss a lower form or path. A second one, with other random starts and twice the effort, moved 3 of 97 barriers by over 0.1 eV. VASP, on the same structures, came within 0.02 eV of 18 r²SCAN barriers of closed-shell defects in hosts with a gap, on average, and 0.11 at worst.", "migration_barrier_eV": {"r2SCAN": 0.5, "HSE06": 0.6}, "r2SCAN_barrier_is_for_travel": "in all three dimensions", "directions": {"about": "These are r²SCAN's as relaxed, and those by extent count from form A. Directions and planes are in the conventional cell, and stand for their equivalents, which together may span more dimensions than one path does. All but the lowest had a lighter search, and so are upper bounds.", "r2SCAN_barriers_by_extent_of_travel_eV": {"in all three dimensions": 0.52}}, "path": {"about": "Structures and energies here are r²SCAN's as relaxed, before the final single points, and energies count from form A. A letter stands for all of a form's copies by symmetry, and a hop may be taken either way. Up to five of the lowest forms are listed, with those on the path. Other atoms than those named may lie well off their sites.", "forms": {"A": {"r2SCAN_energy_eV": 0.0, "is": "Mn between the sites. Nearest to the guest are 4 Ge at 2.56 to 2.58 Å and 6 Ge at 2.89 Å."}}, "hops": [{"hop": 1, "between": ["A", "A"], "largest_moves": "Mn by 2.5 Å", "r2SCAN_energies_along_it_eV": [0.0, 0.27, 0.52, 0.4, 0.12, 0.01], "is_the_highest": true}], "a_sequence_of_hops_that_repeats": [1], "at_the_highest_saddle": "Nearest to the guest are 6 Ge at 2.50 to 2.52 Å."}, "r2SCAN_as_relaxed_by_sites_in_the_supercell_eV": {"64": 0.53, "216": 0.52, "64, for the larger cell's form and saddle": 0.53}, "structures": {"about": "The cells are the host's r²SCAN ones. The atoms are those within 4.5 Å of the guest, in Å from it, as r²SCAN relaxed them. The saddle needn't lie beside the lowest form.", "space_group": "Fd-3m (227)", "conventional_cell_ang": [[5.675, 0.0, 0.0], [0.0, 5.675, 0.0], [0.0, 0.0, 5.675]], "supercell_ang": [[0.0, -17.025, 0.0], [-17.025, 0.0, 0.0], [0.0, 0.0, -17.025]], "lowest_form": ["Mn 0.00 0.00 0.00", "Ge -1.48 -1.48 1.48", "Ge 1.48 1.48 1.48", "Ge 1.48 -1.48 -1.49", "Ge -1.49 1.49 -1.49", "Ge 0.00 0.00 2.89", "Ge 0.00 -2.89 0.00", "Ge 2.89 0.00 0.00", "Ge -2.89 0.01 -0.01", "Ge 0.00 2.89 -0.01", "Ge 0.00 0.01 -2.89"], "highest_saddle": ["Mn 0.00 0.00 0.00", "Ge -0.74 -2.27 0.76", "Ge 0.74 2.27 -0.76", "Ge -2.27 -0.74 -0.76", "Ge 2.27 0.74 0.76", "Ge 0.76 -0.76 2.28", "Ge -0.76 0.76 -2.28", "Ge 2.12 -2.12 -2.12", "Ge -2.12 2.12 2.12", "Ge 0.72 -0.72 -3.59", "Ge -0.72 0.72 3.59", "Ge 0.73 -3.59 -0.72", "Ge 3.59 -0.73 -0.72", "Ge -3.59 0.73 0.72", "Ge -0.73 3.59 0.72"]}, "warnings_in_any_run_including_those_set_aside": {"cutoff_below_recommended": "The cutoff of 420 eV is below the recommended 500 eV.", "changed_orbitals": "An atom's p, d or f electrons moved to other orbitals or atoms between two SCF runs.", "neb_electronic_states": "The barrier may be based on energies from two different electronic states.", "neb_end_point": "The last end point has a residual force of 0.0506 eV/Å, so the barrier from this end point is underestimated."}, "run_times": ["a first look at one charge, with several r²SCAN relaxations side by side, in our DFT code (65 atoms): 1,484 s on 16 vCPUs (AMD EPYC).", "a stretch of the search, which is many r²SCAN relaxations and elastic bands, in our DFT code, 2 runs (65 to 217 atoms): 3,200 to 3,391 s each on 32 vCPUs (AMD EPYC, Intel Xeon).", "r²SCAN single point, in our DFT code, 2 runs (65 atoms): 66 to 104 s each on 16 vCPUs (AMD EPYC).", "r²SCAN single point, at the higher cutoff and on the finer mesh, in our DFT code, 2 runs (217 atoms): 615 to 726 s each on 32 vCPUs (AMD EPYC).", "relaxations in r²SCAN and then in HSE06, in our DFT code (65 atoms): 861 s on 16 vCPUs (AMD EPYC).", "elastic bands in r²SCAN and then in HSE06, with their ends' relaxations, in our DFT code (65 atoms): 1,459 s on 32 vCPUs (AMD EPYC).", "HSE06 single point, in our DFT code (65 atoms): 737 s on 16 vCPUs (AMD EPYC)."]}